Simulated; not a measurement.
{"formula": "HgSn2Br4", "space_group": "Cc", "property": "Bader charges", "method": {"name": "r²SCAN+rVV10, with Bader's analysis of the density", "program": "our DFT code", "known_error": "In our tests on over 100 crystals, our DFT code's and VASP's mean charges of an element differed by 0.01 e in the median, and by about 0.3 e at most, in perchlorates, where our DFT code's match a calculation with all the electrons."}, "notes": ["Sites are numbered by element in the order of the structure's list, and are given only where an element's atoms differ by 0.05 e or more.", "A Bader charge is not an oxidation state: in a salt it's usually smaller, and in an alloy it also counts how the atoms share the space.", "Our own script averages the atoms' charges, and gives any maximum of the density on a bond between two like atoms of a non-metal or metalloid to those atoms.", "The values leave out spin–orbit coupling.", "The remaining notes are on the crystal's structure and ground state.", "The gap of a halide in r²SCAN+rVV10 is typically 25 to 35% too narrow, by our tests."], "structure": {"cell": {"a": 11.047, "b": 11.584, "c": 8.192, "beta": 113.98}, "sites": [["Hg", "4a", 0, 0.03, 0], ["Sn", "4a", -0.0111, 0.4843, 0.2233], ["Sn", "4a", 0.3528, 0.3181, 0.9051], ["Br", "4a", -0.0093, 0.2549, 0.7532], ["Br", "4a", 0.0507, 0.237, 0.2872], ["Br", "4a", 0.2007, 0.4891, 0.0746], ["Br", "4a", 0.2828, 0.0432, 0.8471]], "relaxed_in": "r²SCAN+rVV10", "starting_structure": "a calculated one from the Alexandria database"}, "values": {"mean_charges_e": {"Hg": 0.1, "Sn": 1.15, "Br": -0.6}, "charges_of_unlike_sites_e": {"Sn1": 1.18, "Sn2": 1.11}, "mean_basin_volumes_Å3": {"Hg": 33.8, "Sn": 24.8, "Br": 37.5}}, "ground_state": {"method": "r²SCAN+rVV10", "program": "our DFT code", "energy_above_hull_meV_per_atom": 81, "magnetic_order": "none"}, "notes_on_the_results": {"notes": ["The basins leave out 3% of the cell, where the density is under 0.001 electrons per bohr³.", "The remaining notes are on the crystal's structure and ground state.", "The crystal's strongest bonds, judged by their lengths, formed chains before its relaxation, and now form a three-dimensional network."]}, "run_times": {"this_property": ["Our DFT code, r²SCAN+rVV10 single point with Bader charges (14 atoms, 100 k-points): 13 s on 16 vCPUs (AMD EPYC)."]}}